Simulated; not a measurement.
{"formula": "PtAg5Zn6", "space_group": "Immm", "property": "plasma frequency and Fermi velocity", "method": {"name": "r²SCAN", "program": "The DFT code and BoltzTraP2 26.3.1", "known_error": "In our tests on 28 metals, its plasma frequencies missed the measured ones by 13% in the median and were mostly too high, most of all in the magnets Fe and FeSn, at 1.7 and 2.6 times the measured."}, "notes": ["BoltzTraP2 interpolated the bands from 2342 irreducible k-points. The sums over the Fermi surface are at 300 K, without spin–orbit coupling. The plasma frequency is Drude's, unscreened. All electrons are taken to have one mean free path λ, which isn't calculated. Correlations that make electrons heavier are left out."], "structure": {"cell": {"a": 4.42, "b": 6.249, "c": 13.303}, "sites": [["Pt", "2a", 0, 0, 0], ["Ag", "2d", 0.5, 0, 0.5], ["Ag", "4i", 0, 0, 0.3355], ["Ag", "4j", 0.5, 0, 0.1785], ["Zn", "4h", 0, 0.2693, 0.5], ["Zn", "8l", 0, 0.2405, 0.1602]], "relaxed_in": "r²SCAN", "starting_structure": "a calculated one from the Alexandria database"}, "values": {"plasma_frequency_eV": 7.35, "rms_fermi_velocity_1e5_m_per_s": 11.4, "resistivity_times_mean_free_path_1e-16_ohm_m2": 10.8, "lowest_plasma_frequency_eV": 6.74, "highest_plasma_frequency_eV": 7.73, "resistivity_times_mean_free_path_along_best_axis_1e-16_ohm_m2": 9.76, "resistivity_times_mean_free_path_along_worst_axis_1e-16_ohm_m2": 12.8}, "ground_state": {"method": "r²SCAN", "program": "dft", "energy_above_hull_meV_per_atom": 34, "magnetic_order": "none"}, "notes_on_the_results": {"notes": ["The plasma frequency is 7.73 eV along a, 7.55 along b and 6.74 along c, with a root mean square of 7.35. On their own k-mesh, these sums have 0.24 states per eV and atom at the Fermi level.", "The resistivity times λ is 9.76 × 10⁻¹⁶ Ω m² along a, 10.2 along b and 12.8 along c, with a harmonic mean of 10.8.", "The remaining notes are on the crystal's structure and ground state.", "The crystal's relaxation began in space group C2/m with 12 atoms in the primitive cell, and ended within 0.03 Å of the higher symmetry of space group Immm."]}, "run_times": {"this_property": ["r²SCAN single point with band energies, 9 runs (12 atoms, 243 k-points): from 10 s (bands at 114 k-points) to 33 s (bands at 814 k-points) on 16 vCPUs, summing to 3.3 min.", "BoltzTraP2, band interpolation and Boltzmann transport, 4 runs (12 atoms, 7 bands): from 14 s (114 irreducible k-points) to 42 s (2,342 irreducible k-points) on 4 vCPUs (AMD EPYC), summing to 88 s.", "Together these used 59 vCPU-minutes."]}}